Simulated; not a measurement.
{"formula": "ZnBe3Se4", "space_group": "P-43m", "property": "point defect", "of": {"defect": "Be on Zn's site"}, "method": {"name": "HSE06 supercell at one k-point, with the atoms held where r²SCAN left them after a search in PBEsol, and corrected for its size", "program": "VASP 6.6.1, with our DFT code for the band gap and the permittivities, and pydefect 0.10.1 for the correction", "known_error": "This sort of defect wasn't checked systematically, but donors' levels deeper than 0.1 eV were 0.3 eV from measured ones on average, and anion vacancies' 0.5 eV."}, "notes": ["VASP then ran HSE06 on one of the defect's structures and on the perfect cell, with the atoms held. Those are the states that were stable in r²SCAN or might become so, and the hybrid hasn't tested any other charge. The valence-band top is the perfect cell's highest level, moved by r²SCAN's step from its k-point to the true top, and the gap of 3.6 eV is HSE06's by our DFT code.", "An electron that might trap itself beside it wasn't sought. Only the nearest neighbours are listed, so longer bonds may be left out.", "The remaining notes are on the crystal's structure and ground state.", "The gap in r²SCAN is typically 20 to 30% too narrow, by our tests."], "caution": "Some of these results are doubtful; see the notes after them.", "values": {"host_band_gap_eV": 3.56, "stable_charges": [0], "transition_levels": []}, "structure": {"cell": {"a": 5.293}, "sites": [["Zn", "1a", 0, 0, 0], ["Be", "3c", 0, 0.5, 0.5], ["Se", "4e", 0.2618, 0.2618, 0.2618]], "relaxed_in": "r²SCAN", "starting_structure": "a calculated one, made by putting other elements into a structure from the Materials Project or the Crystallography Open Database and relaxing it with the learned potential PET-OMat"}, "ground_state": {"method": "r²SCAN", "program": "our DFT code", "energy_above_hull_meV_per_atom": 25, "magnetic_order": "none"}, "notes_on_the_results": {"notes": ["Charges from +2 to −2 were calculated, in a supercell of 64 atoms whose images lie 10.6 Å apart. There, at one mean-value k-point, away from Γ, VASP relaxed 15 defect structures with PBEsol, and then, with r²SCAN, the best at each charge that the defect held. A relaxation stops, often at its first step in the second functional, once it is predicted to gain under 4 meV more in the first or 8 meV in the second, and that gain is counted. One that runs out of steps may have up to 50 meV left. The size correction (after Kumagai and Oba) uses a static permittivity of 8.1.", "The defect is neutral at every Fermi level, with no level found in the gap. No positive state was found to be stable in the gap. No negative state was found to be stable in the gap.", "Counting from the valence-band top, the study from r²SCAN's energies, in the same gap, has no level in the gap.", "At a charge of 0, it has 4 Se at 2.25 Å, where Zn had 4 Se at 2.40 Å.", "HSE06 often makes so wide a gap too narrow, by a few tenths of an eV or, in the widest, by over 2 eV, so levels may lie further from one edge or both than is given, and one just inside the true gap may be missed."]}, "run_times": {"this_property": ["Our DFT code, r²SCAN single point (8 atoms, 54 k-points): 6 s on 4 vCPUs (AMD EPYC).", "Our DFT code, HSE06 single point (8 atoms, 32 k-points): 10 s on 16 vCPUs (AMD EPYC).", "Our DFT code, r²SCAN single point with band energies (8 atoms, 128 k-points, bands at 4 k-points): 9 s on 4 vCPUs (AMD EPYC).", "Our DFT code, r²SCAN DFPT Γ-point phonons, permittivity and Born charges with their ground state (8 atoms, 54 k-points, further k-points of its own for the field's response): 44 s on 4 vCPUs (AMD EPYC).", "pydefect, finite-size charge corrections, 12 runs: 3 s each on 4 vCPUs (AMD EPYC), summing to 36 s.", "Its runs, timed or not, include those on the perfect crystal, and the semilocal search for the defect's structures."]}}